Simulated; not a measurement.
{"formula": "V8Mn", "space_group": "I4/mmm", "property": "magnetocrystalline anisotropy and orbital moments", "method": {"name": "r²SCAN with spin–orbit coupling, in the projected form, by second variation, summed by tetrahedra, without the spins' canting", "program": "dft", "known_error": "On 20 ferromagnetic metals in our tests, given their measured structures and orders, it had the measured easy direction for 16 and the anisotropy constant within a factor of two for 10, but another order can reverse its sign. r²SCAN has no unique form for spins that can tilt. On 60 random magnets with small cells, in the DFT code but with smearing, older PAW data and coarser k-meshes, the spin–orbit part in its multicollinear form, which we trust less, differed from the projected form's by a median of 21%, and had the other sign for 6."}, "notes": ["The anisotropy is for 0 K, and includes the dipolar energy. We haven't tested the orbital moments against measurements.", "An element's sites are numbered as they come in the structure.", "The remaining notes are on the crystal's structure and ground state.", "r²SCAN can give a metal moments that are too large, or that the real one lacks, and can choose the wrong order."], "caution": "Some of these results are doubtful; see the notes after them.", "structure": {"cell": {"a": 8.902, "c": 2.936}, "sites": [["V", "8h", 0.3372, 0.3372, 0], ["V", "8i", 0.3337, 0, 0], ["Mn", "2a", 0, 0, 0]], "relaxed_in": "r²SCAN", "starting_structure": "a calculated one from the Alexandria database"}, "values": {"anisotropy_constant_MJ_per_m3": 0.0066, "anisotropy_energy_meV_per_magnetic_atom": 0.0048, "easy_axis": "c", "direction_is_clear_of_the_k_point_error": false, "spin_magnetisation_T": 0.15, "orbital_moments_μB": {"spins along c": {"V1": -0.01, "V2": -0.003, "Mn": 0.008}, "spins along a": {"V1": -0.011, "V2": -0.003, "Mn": 0.008}}}, "ground_state": {"method": "r²SCAN", "program": "dft", "energy_above_hull_meV_per_atom": null, "magnetic_order": "ferrimagnetic", "kind_of_order_is_decided_in_this_method": false}, "notes_on_the_results": {"notes": ["Spin–orbit coupling is added to the collinear state by second variation. In r²SCAN the spin moments within atomic spheres are V1 0.48, V2 0.09, Mn −1.27 μB. The magnetic atoms are taken to be those of Mn.", "The easy axis comes out as c. Spins at right angles to it, along a, cost 0.0048 meV per magnetic atom more, so K = 0.0066 MJ/m³, to within about 0.0046 from the k-points and how they are summed. K is too near its error, so which direction is easier isn't settled.", "In meV per magnetic atom, the energy along a less that along c is made of +0.0008 from spin–orbit coupling in second variation with smearing, −0.0066 from removing the smearing and +0.0107 from the dipolar fields between the atoms (without a sample's shape). Half the change in each element's spin–orbit energy is V −0.0107, Mn +0.0117. That splits what two elements cause together equally between them, and would add up to the first part if second order were exact. The shares leave out what removing the smearing adds, so they are at best a rough guide to which element causes the anisotropy.", "Orbital moments are means over a site's atoms, projected on orthogonalised (Löwdin) atomic orbitals, in second variation, and positive where parallel to the atom's spin.", "The anisotropy field 2|K|/M would be 0.109 T and the hardness 0.60, but no field, magnetic hardness or energy product is given as a value, since K's sign isn't settled.", "The elements' parts nearly cancel, so second variation may be far off a self-consistent result.", "The dipolar part is summed over the spin density of the run without spin–orbit coupling. It leaves out each atom's field on itself, taking an atom to be all the points that lie nearest to it. With touching spheres as the atoms, it would be +0.0102 meV per magnetic atom, in place of +0.0107.", "In its projected form, r²SCAN sees the spin density only along the direction that is being tested, so a tilt of the spins away from that direction has no exchange field. Symmetry lets the spins cant when they lie along some of these directions. The projected form leaves out the energy of that canting, which can exceed the whole anisotropy, and reverse its sign.", "The finest k-mesh has 3,000 points. The directions' energies are summed on it by tetrahedra, which have no smearing but converge more slowly with the k-mesh. The density, the spin and orbital moments and the elements' shares have a Gaussian smearing of 0.1 eV. The PAW data and the cutoff, of 528 eV, are the defaults of the DFT code.", "The remaining notes are on the crystal's structure and ground state.", "The magnetic order is undecided, since the lowest states are too close to rank with confidence.", "The energy above the hull isn't given."]}, "run_times": {"this_property": ["r²SCAN single point (9 atoms, 375 k-points, spin-polarised): 65 s on 4 vCPUs (Intel Xeon).", "NumPy and SciPy, dipolar sum over the spin density: 9 s on 4 vCPUs (Intel Xeon).", "r²SCAN single point with force-theorem magnetic anisotropy, continued from the converged state (9 atoms, 375 k-points, 3,000-point k-mesh for the non-self-consistent bands, spin-polarised): 5.6 min on 4 vCPUs (Intel Xeon).", "Together these used 27 vCPU-minutes."]}}